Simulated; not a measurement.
{"formula": "Rb2MgPd2O6", "space_group": "C2/m", "property": "spin–orbit splittings at the band edges", "method": {"name": "r²SCAN with spin–orbit coupling", "program": "dft", "known_error": "In our tests on 11 semiconductors with no atom heavier than tellurium, r²SCAN's split-off energies were typically 5% under the measured ones (in Carrier and Wei, arXiv:cond-mat/0403409), while its gaps are usually too narrow, and its spin splittings have had only one test against measurement (Sakano et al., arXiv:1205.3005)."}, "notes": ["The bands, and so the gap, were made self-consistent with spin–orbit coupling, with no atom moved.", "The crystal has an inversion, which with time reversal keeps every level twofold, so no band's spins are split.", "Coordinates of k are in the reciprocal axes of the conventional cell.", "The remaining notes are on the crystal's structure and ground state.", "In our tests on compounds of Rh, Ir, Pd, Pt or Au with oxygen or a halogen, the gap in r²SCAN was typically 30 to 50% narrower than HSE06's, which may itself be too wide."], "values": {"r²SCAN_gap_without_the_coupling_eV": 1.87, "r²SCAN_gap_with_the_coupling_eV": 1.86, "valence_top_at": "zone-boundary point k = (0, 1, 0)", "conduction_bottom_at": "near k = (0.6, 0, −0.43)", "valence_spin_splitting_meV": 0, "valence_spin_splitting_coefficient_α_eV_Å": 0, "conduction_spin_splitting_meV": 0, "conduction_spin_splitting_coefficient_α_eV_Å": 0}, "structure": {"cell": {"a": 5.329, "b": 9.281, "c": 6.619, "beta": 105.17}, "sites": [["Rb", "4g", 0, 0.1658, 0], ["Mg", "2c", 0, 0, 0.5], ["Pd", "4h", 0, 0.3339, 0.5], ["O", "4i", 0.291, 0, 0.3391], ["O", "8j", 0.2221, 0.1712, 0.6591]], "relaxed_in": "r²SCAN", "starting_structure": "a guess, made by putting other elements into another crystal's structure, and relaxing or resizing it with learned potentials"}, "ground_state": {"method": "r²SCAN", "program": "dft", "energy_above_hull_meV_per_atom": 0, "magnetic_order": "none"}, "notes_on_the_results": {"notes": ["Without the coupling, neither edge is a threefold level that lies clear of the other bands, so no split-off energy is given."]}, "run_times": {"this_property": ["r²SCAN+SOC single point with band energies (11 atoms, 80 k-points, with a search for the band edges over many further k-points): 9 s on 16 vCPUs (AMD EPYC)."]}}